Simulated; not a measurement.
{"formula": "Y7Fe4C9", "space_group": "C2/m", "property": "magnetic moments under pressure", "method": {"name": "r²SCAN, from cells of slightly less and more volume with the shape and atoms relaxed, at 0 K", "program": "dft", "known_error": "In our tests of r²SCAN on three strongly magnetic metals, the net moment's fall with pressure was within 12% of the measured one in two of them, but three times too small in YFe₂, and in 29 crystals whose d ln m/d ln V was 1 or more, another meta-GGA found no magnetic order in half, and typically differed by a factor of two in the rest."}, "notes": ["The remaining notes are on the crystal's structure and ground state.", "r²SCAN puts the magnetic metals Cr, Fe and Co too low in energy beside many of their compounds, so one that has been made can seem unstable, most of all where that element is among its competing phases.", "r²SCAN can give a metal moments that are too large, or that the real one lacks, and can choose the wrong order."], "values": {"log_moment_slope_with_log_volume": 2.6, "hydrostatic_bulk_modulus_GPa": 115}, "structure": {"cell": {"a": 11.254, "b": 5.044, "c": 11.212, "beta": 110.47}, "sites": [["Y", "2a", 0, 0, 0], ["Y", "4i", 0.1418, 0, 0.6267], ["Y", "4i", 0.1441, 0, 0.3156], ["Y", "4i", 0.3795, 0, 0.1569], ["Fe", "4i", 0.3606, 0, 0.8606], ["Fe", "4i", 0.4353, 0, 0.5683], ["C", "2b", 0, 0.5, 0], ["C", "4i", 0.0783, 0, 0.8221], ["C", "4i", 0.2042, 0, 0.8645], ["C", "4i", 0.3806, 0, 0.7077], ["C", "4i", 0.388, 0, 0.3863]], "relaxed_in": "r²SCAN", "starting_structure": "a guess, made by putting other elements into a known structure and scaling its cell"}, "ground_state": {"method": "r²SCAN", "program": "dft", "energy_above_hull_meV_per_atom": 15, "magnetic_order": "antiferromagnetic"}, "notes_on_the_results": {"notes": ["With 2% less and more volume (steps of 0.02 in ln V), and the shape and atoms relaxed, in the same magnetic order, the pressure changes by +2.41 and −2.21 GPa, which is a bulk modulus of 115 GPa. Each 1% of volume changes a by 0.26%, b by 0.33% and c by 0.36%, and the angles too.", "The integral of the spin density's size, which is 0.39 μB per atom, changes by −5.26% when squeezed and by +5.16% when stretched, so d ln m/d ln V is 2.60."]}, "run_times": {"this_property": ["r²SCAN relaxation in a fixed cell, 7 runs (20 atoms, 300 k-points, spin-polarised): from 1.7 min (2 steps) to 11 min (5 steps) on 16 vCPUs, summing to 39 min."]}}